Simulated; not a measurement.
{"formula": "NiTe2", "space_group": "P-3m1", "property": "the elastic constants, and the bulk, shear and Young's moduli, in HSE06+D3", "method": {"name": "small strains in HSE06, starting from the crystal as relaxed in HSE06+D3", "program": "dft", "run_in": "HSE06+D3", "in_general": "The crystal is relaxed in HSE06, with D3 dispersion if its ground state is in HSE06+D3 or has layers, chains or molecules, and strained slightly along each independent direction, in its magnetic order. Each cell's atoms are relaxed on a coarse k-mesh, and r²SCAN's change of stress on a fine one corrects for that, except in magnetic, correlated or nearly gapless insulators. The moduli are Hill's means at 0 K. The DFT code relaxes the crystal and each strained cell's atoms, and gives the stresses. Our own scripts combine them and fit the constants.", "caveats": ["Those differ slightly, which adds to the error of any difference between the runs, and can by itself fail a check."]}, "caution": "Some of these results are doubtful; see the notes after them.", "values": {"bulk_modulus_in_HSE06+D3_in_GPa": 75, "shear_modulus_in_HSE06+D3_in_GPa": 41, "Young's_modulus_in_HSE06+D3_in_GPa": 105}, "structure": {"cell": {"a": 3.805, "c": 5.047}, "sites": [["Ni", "1a", 0, 0, 0], ["Te", "2d", "1/3", "2/3", 0.2582]], "relaxed_in": "HSE06+D3", "starting_structure": "a measured one from the Crystallography Open Database"}, "notes_on_the_results": {"notes": ["The DFT code strained the relaxed crystal in HSE06+D3. Its largest moment is 0.59 μB. Its stresses are corrected for a coarse k-mesh by runs of r²SCAN+rVV10. r²SCAN+rVV10 has next to no gap there, so a second coarse mesh checks that correction.", "Elastic constants in GPa (atoms relaxed under strains of about 2%, x along a and y in the plane of a and b): C₁₁ = 157, C₁₂ = 46.5, C₁₃ = 44.2, C₃₃ = 103, C₄₄ = 40.0, C₁₄ = −21.6.", "A polycrystal, by Hill's mean: bulk modulus 74.8 GPa, shear modulus 41.3 GPa, Young's modulus 105 GPa, Poisson's ratio 0.27.", "With 486 k-points on the coarse mesh in place of 384, the bulk and shear moduli are 74.1 and 40.6 GPa, and single strains' stiffnesses move by up to 13%.", "Held at HSE06+D3's lattice and not its own, and with its atoms relaxed, r²SCAN+rVV10 gives a bulk modulus of 87.8 GPa and a shear modulus of 43.7 GPa."], "on_the_method": {"caveats": ["The DFT code strained the relaxed crystal in HSE06+D3. Its largest moment is 0.59 μB. Its stresses are corrected for a coarse k-mesh by runs of r²SCAN+rVV10.", "With 486 k-points on the coarse mesh in place of 384, the bulk and shear moduli are 74.1 and 40.6 GPa, and single strains' stiffnesses move by up to 13%.", "D3's coefficients change steeply with this crystal's size, which may have given it a false cell, energy, modulus or magnetic order."]}}, "run_times": {"this_calculation": ["r²SCAN+rVV10 relaxation in a fixed cell for the elastic constants, 10 runs (3 atoms, 5,415 k-points, spin-polarised): from 42 s (3 steps) to 7.1 min (5 steps) on 16 vCPUs, summing to 28 min.", "HSE06+D3 relaxation in a fixed cell for the elastic constants, 5 runs (3 atoms, 384 k-points, spin-polarised): from 2.6 min to 19 min (both of those: 3 steps) on 16 vCPUs, summing to 40 min.", "r²SCAN+rVV10 single point for the elastic constants, 18 runs (3 atoms, spin-polarised): from 6 s (384 k-points) to 11 s (486 k-points) on 4 vCPUs (AMD EPYC), summing to 2.7 min.", "r²SCAN+rVV10 single point for the elastic constants, 10 runs (3 atoms, 5,415 k-points, spin-polarised): 41 s to 3.9 min each on 16 vCPUs, summing to 16 min.", "HSE06+D3 single point for the elastic constants, 4 runs (3 atoms, 486 k-points, spin-polarised): 4.6 to 18 min each on 16 vCPUs (AMD EPYC), summing to 39 min.", "Together these used 33 vCPU-hours."]}}